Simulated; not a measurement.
{"formula": "C18H30Ag6N4O18S2", "space_group": "P-1", "property": "refractive index and optical absorption", "method": {"name": "r²SCAN+rVV10 by independent particles, moved to HSE06's gap, without excitons, local fields, phonons or spin–orbit coupling", "program": "dft", "known_error": "In our tests on 54 crystals with direct gaps over 1.2 eV, it missed the refractive index measured below the gap by 3% on average, while Abbe numbers were about a quarter too high, and absorption near the edge was often only half the measured."}, "notes": ["Local fields, which are strong in a molecule or a molecular ion, would lower the index most along its bonds, and can halve the birefringence, though they hardly changed a carbonate's.", "The onsets share the error of HSE06's gap. In our tests on 80 compounds of Cu or Ag, HSE06 missed the measured gap by 0.35 eV on average, and was usually too narrow.", "Coordinates of k are in the reciprocal axes of the conventional cell.", "The remaining notes are on the crystal's structure and ground state.", "r²SCAN+rVV10 puts Cu's and Ag's filled d levels too high, so such a compound's gap is typically 0.6 to 1.1 eV too narrow, and can close."], "caution": "The crystal's structure or ground state is in some doubt; see the notes after the results.", "structure": {"cell": {"a": 7.446, "b": 8.025, "c": 13.763, "alpha": 78.46, "beta": 73.64, "gamma": 71.24}, "sites": [["Ag", "1a", 0, 0, 0], ["Ag", "1f", 0.5, 0, 0.5], ["Ag", "2i", 0.044, 0.3315, 0.9159], ["Ag", "2i", 0.2442, 0.1223, 0.6761], ["C", "2i", 0.1716, 0.8541, 0.3183], ["C", "2i", 0.272, 0.4522, 0.4967], ["C", "2i", 0.3291, 0.3811, 0.4063], ["C", "2i", 0.3357, 0.8843, 0.3519], ["C", "2i", 0.3436, 0.7198, 0.0809], ["C", "2i", 0.3508, 0.5788, 0.6253], ["C", "2i", 0.4029, 0.508, 0.531], ["C", "2i", 0.4519, 0.3524, 0.9012], ["C", "2i", 0.4816, 0.634, 0.6551], ["O", "2i", 0.0179, 0.2465, 0.3433], ["O", "2i", 0.0623, 0.4388, 0.7176], ["O", "2i", 0.1233, 0.641, 0.8051], ["O", "2i", 0.2331, 0.9108, 0.8391], ["O", "2i", 0.2574, 0.6021, 0.0878], ["O", "2i", 0.2745, 0.8828, 0.0626], ["O", "2i", 0.3014, 0.9204, 0.4413], ["O", "2i", 0.3827, 0.2461, 0.1485], ["O", "2i", 0.4939, 0.8702, 0.2852], ["N", "2i", 0.0172, 0.1116, 0.6081], ["N", "2i", 0.3387, 0.2236, 0.9332], ["H", "2i", 0.0072, 0.1937, 0.5419], ["H", "2i", 0.052, 0.987, 0.5888], ["H", "2i", 0.1258, 0.4645, 0.5433], ["H", "2i", 0.1566, 0.9393, 0.2468], ["H", "2i", 0.1878, 0.8153, 0.8285], ["H", "2i", 0.2159, 0.7175, 0.301], ["H", "2i", 0.2278, 0.3383, 0.3808], ["H", "2i", 0.2861, 0.2172, 0.2077], ["H", "2i", 0.3681, 0.8558, 0.846], ["H", "2i", 0.3376, 0.3755, 0.1318], ["H", "2i", 0.3413, 0.1704, 1.0067], ["H", "2i", 0.375, 0.4697, 0.9404], ["H", "2i", 0.4052, 0.1225, 0.8894], ["H", "2i", 0.441, 0.6878, 0.7266], ["H", "2i", 0.4648, 0.3948, 0.8197], ["S", "2i", 0.1123, 0.6048, 0.7068]], "relaxed_in": "r²SCAN+rVV10", "starting_structure": "a measured one from the Crystallography Open Database"}, "values": {"refractive_index_at_long_wavelengths": 1.79, "electronic_permittivity": 3.21, "refractive_index_at_589_nm": 1.84, "refractive_index_at_589_nm_by_polarisation": {"at 48° from b": 1.72, "at 46° from c": 1.88, "at 31° from a": 1.91}, "birefringence_at_long_wavelengths": 0.159, "birefringence_at_589_nm": 0.187, "abbe_number": 22, "onset_of_direct_absorption_at_1_per_μm_eV": 3.13, "onset_above_band_gap_eV": 0.11, "onset_of_direct_absorption_at_10_per_μm_eV": 4.02, "direct_absorption_at_589_nm_per_μm": 0, "efficiency_of_an_ideal_solar_cell_0.5_μm_thick_by_direct_absorption_percent": 2.4}, "ground_state": {"method": "r²SCAN+rVV10", "program": "dft", "energy_above_hull_meV_per_atom": 190, "magnetic_order": "none"}, "notes_on_the_results": {"notes": ["Every transition is moved up by 1.05 eV, which makes the least direct gap 3.13 eV, as in HSE06. The band gap in HSE06 is 3.02 eV, and without phonons nothing is absorbed between the two.", "The transition across r²SCAN+rVV10's least direct gap, at the zone-boundary point k = (0, 0.5, 0), is weak: its Kane energy 2|p|²/m is 0.06 eV, as a mean over polarisations. The first transition at that point whose mean Kane energy is 1 eV or more lies 1.87 eV higher.", "Some polarisation reaches 1 per μm at 3.13 eV, and at 4.52 eV all of them do, a spread of 1.39 eV. The first polarisation lies at 54° from a and the last at 50° from c, 62° apart. In between, the strongest absorption falls back to 1.0 per μm, at 3.38 eV.", "Up to 10 eV, the mean ε₂, smoothed by 0.1 eV, has 7 peaks, of which the lowest in energy and the most prominent are 0.62 at 4.1 eV, 2.4 at 5.6 eV, 2.5 at 7.1 eV and 2.1 at 8.5 eV.", "Sunlight (AM1.5G) offers 1.7 mA/cm² above the band gap of 3.02 eV, of which a film 500 nm thick on a mirror, with no reflection at its front, absorbs 1.0 by direct transitions. With only the radiative loss of a perfect absorber with that gap, a film's efficiency would be 2.4%.", "The remaining notes are on the crystal's structure and ground state.", "Its volume ends 5% smaller than in the measured structure from which it began."]}, "run_times": {"this_property": ["HSE06 single point with band energies (78 atoms, 12 k-points, bands at 6 k-points): 61 s on 32 vCPUs (AMD EPYC).", "r²SCAN+rVV10 single point with independent-particle optics (78 atoms, 24 k-points, 12-point k-mesh for the optics, 361 bands, k·p interpolation between the k-points): 66 s on 16 vCPUs (AMD EPYC).", "r²SCAN+rVV10 single point with independent-particle optics (78 atoms, 24 k-points, 1 k-point for the optics, 100 empty bands): 44 s on 16 vCPUs (AMD EPYC).", "Together these used 62 vCPU-minutes."]}}